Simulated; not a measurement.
{"formula": "MnCu2Au2", "space_group": "C2/m", "property": "Mössbauer parameters", "of": {"nucleus": "197Au"}, "method": {"name": "r²SCAN", "program": "dft", "known_error": "Those of linear gold(I) were 11 to 38% too small, and those of square-planar gold(III) up to 1.9 mm/s off, most of all where the measured one is near zero. These runs use the DFT code's usual PAW data, as the ground state did."}, "notes": ["The hyperfine field rests on the calculated magnetic order, leaves out its orbital and dipolar parts, which can be as large, and isn't given as a value. It has hardly been tested at this nucleus, and may be several times off.", "Spin–orbit coupling is left out, which can move the gradients at and beside Au. In our tests it moved some heavy elements' by next to nothing, and Bi's in Bi₂Se₃ by over half.", "The gradients are those of the magnetic state, whose order, uneven filling of the orbitals or slight distortion can give a site a gradient or an asymmetry that the structure's symmetry forbids.", "The line was fitted to shifts from −1.47 to +2.45 mm/s, so one outside that range may be further off.", "The remaining notes are on the crystal's structure and ground state.", "r²SCAN can give a metal moments that are too large, or that the real one lacks, and can choose the wrong order."], "values": {"sites": {"Au": {"isomer_shift_mm_per_s": null, "quadrupole_splitting_mm_per_s": -0.68, "Vzz_1e21_V_per_m2": -6.46, "asymmetry": 0.04, "Vzz_axis": "at 51° to its shortest bond (to Cu)", "contact_hyperfine_field_T": null}}}, "structure": {"cell": {"a": 8.663, "b": 3.85, "c": 6.163, "beta": 134.56}, "sites": [["Mn", "2a", 0, 0, 0], ["Cu", "4i", 0.1972, 0, 0.5929], ["Au", "4i", 0.4117, 0, 0.2053]], "relaxed_in": "r²SCAN", "starting_structure": "a calculated one from the Alexandria database"}, "ground_state": {"method": "r²SCAN", "program": "dft", "energy_above_hull_meV_per_atom": 35, "magnetic_order": "ferromagnetic"}, "notes_on_the_results": {"notes": ["The parameters are for atoms at rest. Velocities are for the γ ray of 77.3 keV. The splitting has the sign of eQVzz, for the ground level's tabulated quadrupole moment Q of +547 mb (Stone, IAEA, INDC(NDS)-0833, 2021).", "At Au the isomer shift comes out as +2.55 mm/s.", "At Au the calculation gives a contact hyperfine field of −101.5 T, counted as positive along the crystal's net spin moment.", "By Löwdin's projections in the DFT code, Au's d orbitals hold 9.72 electrons, and dxy + dx²−y² − (dxz + dyz)/2 − dz² is 0.00, with z along the axis of Vzz. These counts move charge from anions to cations, so they compare only between sites with like neighbours, and to about 0.03 electron. A positive imbalance makes Vzz more positive, but uneven p orbitals, which aren't counted, often outweigh it.", "The isomer shift is against a source in Pt, from the density at the nucleus by a straight line that is fitted to the measured shifts of 12 sites. It misses those by nearly a fifth of their range, so the shift isn't given as a value."]}, "run_times": {"this_property": ["r²SCAN single point with electric field gradients (5 atoms, 5,625 k-points, spin-polarised): 2.8 min on 16 vCPUs (Intel Xeon).", "r²SCAN single point with electric field gradients on a coarser k-mesh as a check (5 atoms, 2,592 k-points, spin-polarised): 46 s on 16 vCPUs (Intel Xeon).", "r²SCAN single point (5 atoms, 1,215 k-points, spin-polarised): 40 s on 16 vCPUs (AMD EPYC).", "Together these used 67 vCPU-minutes."]}}